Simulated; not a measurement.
{"formula": "PrDyYb2S6", "space_group": "P2_1/m", "property": "plasma frequency and Fermi velocity", "method": {"name": "r²SCAN+rVV10", "program": "Our DFT code and BoltzTraP2 26.3.1", "known_error": "In our tests on 28 metals, its plasma frequencies missed the measured ones by 13% in the median and were mostly too high, most of all in the magnets Fe and FeSn, at 1.7 and 2.6 times the measured."}, "notes": ["BoltzTraP2 interpolated the bands from 342 irreducible k-points. The sums over the Fermi surface are at 300 K, without spin–orbit coupling. The plasma frequency is Drude's, unscreened. All electrons are taken to have one mean free path λ, which isn't calculated. Correlations that make electrons heavier are left out.", "These are the figures of the magnetic order that is given, and can change much with that order.", "The remaining notes are on the crystal's structure and ground state.", "Pr and Dy are calculated as trivalent, with their 4f electrons held in the core, so those moments and levels are left out. Their PAW files are pslibrary's, regenerated with an added f projector that was set by agreement with VASP.", "r²SCAN binds trivalent Yb too weakly, by about 0.6 eV for each Yb atom beyond its usual error, and divalent YbCl₂ by 0.4, in our tests against measurement. It also puts Yb's filled 4f levels too high, which narrows the gap of a compound of divalent Yb or closes it.", "The ground state's values with spin–orbit coupling are our DFT code's without it, plus the changes that VASP finds in r²SCAN, since our DFT code can't add it with our PAW files that hold 4f electrons in the core.", "r²SCAN+rVV10 can give a metal moments that are too large, or that the real one lacks, and can choose the wrong order."], "caution": "The crystal's structure or ground state is in some doubt; see the notes after the results.", "values": {"plasma_frequency_eV": 0.67, "rms_fermi_velocity_1e5_m_per_s": 0.84, "resistivity_times_mean_free_path_1e-16_ohm_m2": 125, "lowest_plasma_frequency_eV": 0.49, "highest_plasma_frequency_eV": 0.79, "resistivity_times_mean_free_path_along_best_axis_1e-16_ohm_m2": 75.0, "resistivity_times_mean_free_path_along_worst_axis_1e-16_ohm_m2": 246}, "structure": {"cell": {"a": 10.884, "b": 3.967, "c": 11.261, "beta": 108.55}, "sites": [["Pr", "2e", 0.0535, 0.25, 0.1984], ["Dy", "2e", 0.6807, 0.25, 0.004], ["Yb", "2e", 0.1611, 0.25, 0.5843], ["Yb", "2e", 0.4454, 0.25, 0.3354], ["S", "2e", 0.1182, 0.25, 0.9614], ["S", "2e", 0.393, 0.25, 0.5548], ["S", "2e", 0.4784, 0.25, 0.1126], ["S", "2e", 0.7314, 0.25, 0.771], ["S", "2e", 0.8041, 0.25, 0.2549], ["S", "2e", 0.9176, 0.25, 0.5943]], "relaxed_in": "r²SCAN+rVV10", "starting_structure": "a calculated one from the Materials Project"}, "ground_state": {"method": "r²SCAN+rVV10", "program": "our DFT code", "energy_above_hull_meV_per_atom": 27, "magnetic_order_without_the_4f_moments_of_Pr_and_Dy": "antiferromagnetic", "kind_of_order_is_decided_in_this_method": false}, "notes_on_the_results": {"notes": ["The plasma frequency is 0.79 eV along b, 0.70 at 2° from [10−1] and 0.49 along [101], with a root mean square of 0.67. On their own k-mesh, these sums have 0.57 states per eV and atom at the Fermi level.", "The resistivity times λ is 75.0 × 10⁻¹⁶ Ω m² along b, 154 at 20° from a and 246 at 20° from the normal to the ab plane, with a harmonic mean of 125.", "The remaining notes are on the crystal's structure and ground state.", "The crystal's relaxation moved far from the starting structure.", "Four compounds that might be among its lowest competing phases went uncalculated, so the energy above the hull may be too low.", "The magnetic order is undecided, since the lowest states are too close to rank with confidence.", "With an open 4f shell on Yb, the crystal may really have a gap: in our tests r²SCAN left none in NaYbS₂, to which HSE06 gave 2.2 eV."]}, "run_times": {"this_property": ["Our DFT code, r²SCAN+rVV10 single point with band energies, with its SCF unconverged, 6 runs (20 atoms, 210 k-points, spin-polarised): from 11 min to 17 min (both of those: bands at 171 k-points) on 16 vCPUs (AMD EPYC), summing to 82 min.", "Our DFT code, r²SCAN+rVV10 single point with band energies, 6 runs (20 atoms, 210 k-points, spin-polarised): from 12 min (bands at 52 k-points) to 25 min (bands at 171 k-points) on 16 vCPUs (AMD EPYC), summing to 1.8 h.", "BoltzTraP2, band interpolation and Boltzmann transport, 3 runs (20 atoms, 16 bands): from 3 s (52 irreducible k-points) to 6 s (342 irreducible k-points) on 4 vCPUs, summing to 12 s.", "Together these used 50 vCPU-hours."]}}